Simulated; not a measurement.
{"formula": "C10H8ClN3O2", "space_group": "P-1", "property": "relaxed structure and formation energy", "method": {"name": "r²SCAN+rVV10", "program": "dft", "known_error": "On molecular and organic crystals with hydrogen in our tests, none with a Hubbard U, it put 14 formation energies 0.1 eV per atom below their measured enthalpies, and made volumes 5% too small, on average. Its competing phases and elements may have used any of our builds. Put on one zero, their energies agreed within 0.13 meV per atom in nine of ten, but about one magnetic run in fifty ended in another state."}, "notes": ["The hull is built from a list of measured and predicted phases of these elements, in the same method. Most of those were relaxed by a learned potential and then loosely by DFT, which in a few left the potential's cell as it was.", "The formation energy leaves out zero-point energy, which matters with so much hydrogen, and in our tests those of compounds rich in N–H bonds lay 0.06 to 0.19 eV per atom below their measured enthalpies.", "The cohesive energy is relative to free atoms, and not to free molecules.", "An organic compound can lie far above the hull and still keep, since its bonds change only over high barriers.", "The groups are judged by their atoms' distances, and leave out bonds to metals.", "A label such as C1 counts that element's sites, in the structure's order.", "The formation energy is relative to graphite, H₂ molecules, O₂ molecules, N₂ molecules and Cl₂ molecules.", "Our list of phases has no other structure of this formula, so none was compared."], "caution": "Some of these results are doubtful; see the notes after them.", "structure": {"cell": {"a": 7.378, "b": 7.845, "c": 9.273, "alpha": 99.39, "beta": 102.54, "gamma": 96.93}, "sites": [["C", "2i", 0.0105, 0.1616, 0.2533], ["C", "2i", 0.0473, 0.7111, 0.8262], ["C", "2i", 0.0698, 0.0136, 0.8012], ["C", "2i", 0.1832, 0.7609, 0.9611], ["C", "2i", 0.2041, 0.0631, 0.9362], ["C", "2i", 0.2606, 0.9371, 0.0189], ["C", "2i", 0.3103, 0.6438, 0.5874], ["C", "2i", 0.3337, 0.4778, 0.6398], ["C", "2i", 0.333, 0.9323, 0.5668], ["C", "2i", 0.4078, 0.8149, 0.6614], ["H", "2i", 0.0108, 0.4258, 0.2175], ["H", "2i", 0.0261, 0.1119, 0.7378], ["H", "2i", 0.1172, 0.1988, 0.3585], ["H", "2i", 0.2172, 0.3746, 0.5797], ["H", "2i", 0.266, 0.1989, 0.9806], ["H", "2i", 0.3414, 0.4961, 0.7604], ["H", "2i", 0.4327, 0.8902, 0.216], ["H", "2i", 0.465, 0.4361, 0.623], ["O", "2i", 0.2044, 0.8304, 0.447], ["O", "2i", 0.3694, 0.0909, 0.5822], ["N", "2i", 0.1917, 0.6485, 0.4628], ["N", "2i", 0.3922, 0.9843, 0.1568], ["N", "2i", 0.466, 0.1478, 0.2101], ["Cl", "2i", 0.2604, 0.6031, 0.0608]], "relaxed_in": "r²SCAN+rVV10", "before_relaxation": {"source": "a measured one from the Crystallography Open Database", "space_group": "P-1", "cell": {"a": 7.642, "b": 7.933, "c": 9.511, "alpha": 98.77, "beta": 104.53, "gamma": 98.06}, "sites": [["C", "2i", 0.0056, 0.1494, 0.2514], ["C", "2i", 0.0494, 0.7241, 0.8248], ["C", "2i", 0.0741, 0.0199, 0.8052], ["C", "2i", 0.1845, 0.7704, 0.9597], ["C", "2i", 0.2058, 0.0674, 0.9386], ["C", "2i", 0.2618, 0.9432, 0.0184], ["C", "2i", 0.3113, 0.6429, 0.5849], ["C", "2i", 0.3343, 0.4773, 0.6366], ["C", "2i", 0.3343, 0.9277, 0.5681], ["C", "2i", 0.4074, 0.8131, 0.6618], ["H", "2i", 0.0037, 0.392, 0.2139], ["H", "2i", 0.0385, 0.1047, 0.7523], ["H", "2i", 0.0968, 0.1795, 0.3412], ["H", "2i", 0.2469, 0.3831, 0.5682], ["H", "2i", 0.258, 0.184, 0.9759], ["H", "2i", 0.3141, 0.4844, 0.7328], ["H", "2i", 0.428, 0.906, 0.208], ["H", "2i", 0.4567, 0.4576, 0.6422], ["O", "2i", 0.2078, 0.8279, 0.4478], ["O", "2i", 0.3701, 0.0838, 0.5848], ["N", "2i", 0.1965, 0.645, 0.4618], ["N", "2i", 0.3943, 0.9887, 0.1554], ["N", "2i", 0.469, 0.1515, 0.2112], ["Cl", "2i", 0.2589, 0.6136, 0.0564]]}}, "values": {"formation_energy_eV_per_atom": -0.087, "energy_above_hull_meV_per_atom": 376, "cohesive_energy_eV_per_atom": 4.97, "band_gap_eV": 1.93, "gap_is_direct": false, "least_direct_gap_eV": 1.99, "density_g_per_cm3": 1.55, "volume_Å3_per_atom": 10.63, "magnetic_order": "none", "covalent_groups_of_non_metals_per_formula_unit": {"C10H8ClN3O2": 1}, "dimensions_of_bonding": 0, "is_polar": false, "nearest_neighbours_Å": {"H–N": 1.02, "C–H": 1.08, "C–O": 1.22, "C–N": 1.3, "N–N": 1.3, "C–C": 1.38, "C–Cl": 1.74}, "neighbours": {"C1, C2, C3 and C5": "1 H at 1.08 Å and 2 C at 1.38 to 1.40 Å (C–C–C 119 to 121°)", "C4": "2 C at 1.39 and 1.40 Å (121° apart) and 1 Cl at 1.74 Å", "C6, C7 and C10": "1 N at 1.30 to 1.39 Å and 2 C at 1.40 to 1.48 Å", "C8": "3 H at 1.09 Å and 1 C at 1.48 Å", "C9": "2 O at 1.22 and 1.36 Å and 1 C at 1.45 Å", "H1, H2, H3, H4, H5, H6 and H8": "1 C at 1.08 to 1.09 Å", "H7": "1 N at 1.02 Å, facing 1 O at 2.08 Å (N–H···O 131°)", "O1": "1 C at 1.36 Å and 1 N at 1.45 Å (C–O–N 110°)", "O2": "1 C at 1.22 Å", "N1": "1 C at 1.30 Å and 1 O at 1.45 Å (C–N–O 107°)", "N2": "1 H at 1.02 Å, 1 N at 1.30 Å and 1 C at 1.39 Å (N–N–C 120°)", "N3": "1 N at 1.30 Å and 1 C at 1.31 Å (N–N–C 118°)", "Cl": "1 C at 1.74 Å"}, "lowest_mixture_of_other_formulas": [{"formula": "C", "share_of_atoms": 0.385}, {"formula": "NH4Cl", "space_group": "P-43m", "share_of_atoms": 0.25, "formation_energy_eV_per_atom": -0.706, "structure_is_from": "the Materials Project"}, {"formula": "NH4HCO3", "space_group": "Pccn", "share_of_atoms": 0.208, "formation_energy_eV_per_atom": -0.965, "structure_is_from": "the Materials Project"}, {"formula": "NH4CH2O2N", "space_group": "Ibam", "share_of_atoms": 0.115, "formation_energy_eV_per_atom": -0.731, "structure_is_from": "the Materials Project"}, {"formula": "N2", "space_group": "P4_2/mnm", "share_of_atoms": 0.042, "formation_energy_eV_per_atom": -0.047, "structure_is_from": "the Materials Project"}], "energy_above_that_mixture_meV_per_atom": 376}, "measured": ["Measured at 294 K: a = 7.642 Å, b = 7.933 Å, c = 9.511 Å, α = 98.77°, β = 104.53° and γ = 98.06° (Bustos et al., New J. Chem., 2016; COD 7055216). The relaxed volume is 5.9% smaller. In the measured cell, the relaxed fractional coordinates put every atom but H within 0.11 Å of its measured place, and every H within 0.29 Å. A measured place of H is often rough, above all where it was found with X-rays, which hardly see H and put it too near the atom that it is bonded to.", "Measured: volume 11.29 Å³/atom (294 K, diffraction)."], "notes_on_the_results": {"notes": ["DFT reaches this structure both by itself and after a learned potential has taken the relaxation's first steps. No distortion of lower symmetry was looked for, except any that an order of spins or orbitals brings, so the crystal may be unstable against one.", "Its volume ends 6% smaller than in the measured structure from which it began. The calculation leaves out thermal and zero-point expansion.", "The strongest bonds, judged by their lengths, form separate C₁₀H₈O₂N₃Cl groups, and the shortest contact between those is H–H at 2.20 Å. Between atoms other than H it is C–O at 2.85 Å.", "No moments survive from a start with parallel spins.", "The band gap is indirect, from the zone-boundary point k = (0.5, 0, 0) to the zone-boundary point k = (0.5, 0, −0.5). The least direct gap lies at the zone-boundary point k = (0, 0.5, 0). Here k is in the reciprocal axes of the conventional cell.", "In our tests on crystals of molecules, so narrow a gap in r²SCAN+rVV10 was typically 25 to 40% narrower than HSE06's, which may itself be too narrow."]}, "run_times": {"relaxation_and_ground_state": ["The learned potential PET-MAD, first guess at the structure, which DFT may not use (48 atoms): 20 s on 4 vCPUs (Intel Xeon).", "r²SCAN+rVV10 single point, 2 runs (48 atoms, 18 k-points, spin-polarised): 11 s each on 16 vCPUs (AMD EPYC).", "r²SCAN+rVV10 relaxation, 4 runs (48 atoms): from 13 s (18 k-points, 2 steps) to 36 s (18 k-points, 18 steps) on 16 vCPUs (AMD EPYC), summing to 82 s.", "r²SCAN+rVV10 single point with band energies, 2 runs (48 atoms, 18 k-points): 15 s (bands at 91 k-points) and 16 s (bands at 108 k-points) on 16 vCPUs (AMD EPYC).", "Together these used 37 vCPU-minutes."]}}